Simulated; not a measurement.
{"formula": "Mn5Si", "space_group": "P4/mmm", "property": "optical response and colour of a metal", "method": {"name": "r²SCAN", "program": "dft", "known_error": "In our tests on 21 metals, its reflectance near 633 nm missed the measured one by 4 percentage points in the median, but by 19 to 28 in copper, TiN and AuAl₂, and in an earlier test by 38 in VN."}, "notes": ["The spectrum is that of independent particles, without local fields or spin–orbit coupling. The free electrons' damping isn't calculated, but taken as 0.1 eV. The transitions between bands are smeared by 0.1 eV, and their lifetimes, which would smooth peaks and dips, are left out.", "A reflectance is a flat surface's at normal incidence, and the colour is that of its mirror reflection in daylight. They and ε are means over polarisations. The film is free-standing and has that mean ε, and the sunlight is AM1.5G. The sphere is far smaller than the wavelength, and a value for a range is a mean over photon energy. The dip is the lowest clear local minimum from 390 to 750 nm, and its place is only rough.", "These are the figures of the magnetic order that is given, and can change much with that order. The plasma energy and colour can be far off if the moments are false.", "The lowest plasmon is taken as the first energy at which ε₁ rises through zero with an ε₂ under 2, or under 5 if that zero is sharp. The strongest peak of energy loss can lie far higher. Over 8 eV ε₁ often grazes zero, so the plasmon can be many eV wide, and another zero could have counted. Its energy hasn't been tested against measurement.", "The remaining notes are on the crystal's structure and ground state.", "r²SCAN can give a metal moments that are too large, or that the real one lacks, and can choose the wrong order.", "r²SCAN's large moments on Mn made several metals' volumes over 5% too large in our tests."], "caution": "The crystal's structure or ground state is in some doubt; see the notes after the results.", "structure": {"cell": {"a": 2.691, "c": 10.801}, "sites": [["Mn", "1a", 0, 0, 0], ["Mn", "2g", 0, 0, 0.3541], ["Mn", "2h", 0.5, 0.5, 0.1806], ["Si", "1d", 0.5, 0.5, 0.5]], "relaxed_in": "r²SCAN", "starting_structure": "a calculated one from the Alexandria database"}, "values": {"unscreened_plasma_energy_of_free_electrons_eV": 3.52, "least_unscreened_plasma_energy_over_polarisations_eV": 2.75, "polarisation_of_plasmon_and_onset": "across c", "lowest_plasmon_eV": 17.09, "interband_onset_eV": null, "reflectance_percent": {"450 nm": 47, "550 nm": 50, "633 nm": 50, "650 nm": 51}, "permittivity_at_633_nm": {"ε1": 4.0, "ε2": 18}, "dip_in_reflectance": {"wavelength_nm": 390, "reflectance_percent": 45}, "interband_ε2": {"0.5 eV": 49, "0.75 eV": 35, "1 eV": 26, "1.25 eV": 25, "1.5 eV": 22, "2 eV": 18, "3 eV": 15, "5 eV": 9.3}, "colour_CIELAB": {"L*": 76, "a*": -1, "b*": 3, "C*": 3}, "sunlight_absorbed_by_an_opaque_piece_percent": 46, "daylight_through_a_10_nm_film_percent": 24, "width_of_hyperbolic_range_eV": 0.0, "absorption_of_a_small_sphere_in_water_um2_per_um3": {"400 to 700 nm": 14, "700 to 1350 nm": 5.7}, "mean_interband_ε2_from_800_to_2500_nm": 30}, "ground_state": {"method": "r²SCAN", "program": "dft", "energy_above_hull_meV_per_atom": 106, "magnetic_order": "antiferromagnetic", "kind_of_order_is_decided_in_this_method": false}, "notes_on_the_results": {"notes": ["The free electrons' plasma energy is 3.52 eV (3.9 across c and 2.7 along c). The plasmon is given for light polarised across c, where the crystal conducts best. That polarisation's ε₁ first rises through zero at 0.96 eV, but with an ε₂ of 23 that is too damped to count as a plasmon. The lowest zero that is sharp, or has little loss, is the plasmon at 17.09 eV.", "Up to 8 eV, the mean ε₂ of the transitions between bands has a local peak of 7.0 at 7.3 eV. For light polarised across c, the ε₂ of the transitions between bands is already over 1 at 0.3 eV, the lowest energy that is looked at, so no onset is given. A clear window, in which it stays under 1 just above the plasmon, is looked for only where the plasmon lies under 5 eV.", "At 633 nm, by axis, ε is 6.5 + 20i across c and −1.2 + 16i along c.", "The absorption of a small sphere of it in water has no strong, clear peak between 0.5 and 5 eV, but rises to 55 μm² per μm³ by 5 eV. The sphere's plasmon needs ε₁ near −3.5 and a small ε₂.", "From 0.97 eV to 2.05 eV, ε₁ is negative for one polarisation and positive for another, and that is the widest of several such stretches. But to count as hyperbolic it has to be larger in size than ε₂ in both, and no such range is 0.05 eV wide. Within that stretch it comes nearest at 1.47 eV, where ε is 6.9 + 22i across c and −7.1 + 23i along c.", "The remaining notes are on the crystal's structure and ground state.", "Another structure of this formula, one from Alexandria in space group Amm2, lies 62 meV per atom below the crystal.", "The magnetic order is undecided, since the lowest states are too close to rank with confidence."]}, "run_times": {"this_property": ["r²SCAN single point with independent-particle optics (12 atoms, 676 k-points, 338-point k-mesh for the optics, 182 bands, k·p interpolation between the k-points, spin-polarised): 91 s on 16 vCPUs (AMD EPYC)."]}}